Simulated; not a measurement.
{"formula": "C12H16INO2S", "space_group": "P2_1", "property": "spin–orbit splittings at the band edges", "method": {"name": "r²SCAN with spin–orbit coupling", "program": "dft", "known_error": "In our tests on 11 semiconductors with no atom heavier than tellurium, r²SCAN's split-off energies were typically 5% under the measured ones (in Carrier and Wei, arXiv:cond-mat/0403409), while its gaps are usually too narrow, and its spin splittings have had only one test against measurement (Sakano et al., arXiv:1205.3005)."}, "notes": ["The bands, and so the gap, were made self-consistent with spin–orbit coupling, with no atom moved.", "Coordinates of k are in the reciprocal axes of the conventional cell.", "The remaining notes are on the crystal's structure and ground state.", "In a crystal of molecules, the gap in r²SCAN+rVV10 was typically 35 to 45% narrower than by G₀W₀ in our tests.", "With spin–orbit coupling a gap in r²SCAN+rVV10 is usually too narrow, so it needn't be nearer the real one than the gap without."], "values": {"r²SCAN_gap_without_the_coupling_eV": 3.98, "r²SCAN_gap_with_the_coupling_eV": 3.85, "valence_top_at": "near k = (0.08, 0, −0.5)", "conduction_bottom_at": "near k = (0.5, 0, −0.25)", "valence_spin_splitting_meV": 17, "valence_spin_splitting_coefficient_α_eV_Å": 0.16, "conduction_spin_splitting_meV": 2, "conduction_spin_splitting_coefficient_α_eV_Å": "under 0.05"}, "structure": {"cell": {"a": 7.316, "b": 7.487, "c": 11.908, "beta": 93.16}, "sites": [["C", "2a", -0.0106, 0, 0.4781], ["C", "2a", 0.0883, 0.8434, 0.2785], ["C", "2a", 0.0935, 0.389, 0.7071], ["C", "2a", 0.1442, 0.4639, 0.606], ["C", "2a", 0.1729, 0.958, 0.4644], ["C", "2a", 0.1657, 0.6242, 0.9531], ["C", "2a", 0.2193, 0.8756, 0.3649], ["C", "2a", 0.2451, 0.8086, 0.9764], ["C", "2a", 0.3159, 0.8614, 0.8628], ["C", "2a", 0.318, 1.0044, 0.5529], ["C", "2a", 0.3991, 0.6891, 0.8188], ["C", "2a", 0.3971, 0.1696, 0.1525], ["H", "2a", 0.0491, 0.5625, 0.4445], ["H", "2a", 0.0309, 0.6341, 0.9083], ["H", "2a", 0.1256, 0.7807, 0.201], ["H", "2a", 0.1427, 0.9016, 1.0045], ["H", "2a", 0.1547, 0.542, 0.0279], ["H", "2a", 0.2005, 0.9031, 0.8069], ["H", "2a", 0.2869, 0.4914, 0.5925], ["H", "2a", 0.2642, 1.0149, 0.6362], ["H", "2a", 0.3601, 0.838, 0.3532], ["H", "2a", 0.3571, 0.8, 0.0409], ["H", "2a", 0.378, 0.1347, 0.5347], ["H", "2a", 0.3477, 0.038, 0.1739], ["H", "2a", 0.3721, 0.6757, 0.728], ["H", "2a", 0.3587, 0.2023, 0.0652], ["H", "2a", 0.4147, 0.9704, 0.8674], ["H", "2a", 0.4293, 0.9071, 0.5563], ["O", "2a", 0.1741, 0.246, 0.9015], ["O", "2a", 0.4251, 0.2981, 0.7709], ["N", "2a", 0.302, 0.5465, 0.8797], ["S", "2a", 0.258, 0.3548, 0.8189], ["I", "2a", 0.2426, 0.3512, 0.2529]], "relaxed_in": "r²SCAN+rVV10", "starting_structure": "a measured one from the Crystallography Open Database"}, "ground_state": {"method": "r²SCAN+rVV10", "program": "dft", "energy_above_hull_meV_per_atom": 197, "magnetic_order": "none"}, "notes_on_the_results": {"notes": ["Without the coupling, the valence edge at the zone-boundary point k = (0, 0, 0.5) has three levels within 153 meV. With it, the second pair of levels there lies 96 meV lower than the first, and the third 293 meV lower. The closest fit to one threefold level has a split-off energy of 221 meV. That doesn't count as a value, since without the coupling another level lies only 136 meV beyond them, and may be among those pairs.", "Without the coupling, the conduction edge isn't a threefold level that lies clear of the other bands, so it gets no split-off energy.", "Spins at the valence edge: the band's two branches lie 17 meV apart. The edge lies 0.072 Å⁻¹ from the zone-boundary point k = (0, 0, 0.5), where time reversal makes them meet, and 5.0 meV higher than the band there. Near that point they part by 2αk, with a linear coefficient α of 0.16 eV Å along [2 0 1] and next to nothing across it. The spins keep mostly to one axis, along [1 0 −1]. Their component along it makes up 100% of their squared length, with each direction of k weighted by its splitting squared. Rashba's pattern makes up 49% of the spins' squared length, with the same weights.", "Spins at the conduction edge: the band's two branches lie 1.9 meV apart. The edge lies 0.132 Å⁻¹ from the zone-boundary point k = (0.5, 0, 0), where time reversal makes them meet, and under 1 meV lower than the band there. Near that point they have no splitting that is linear in k, or one with a coefficient under 0.05 eV Å. The fit gives about 0.017, which is too small to be resolved here.", "The remaining notes are on the crystal's structure and ground state.", "Its volume ends 8% smaller than in the measured structure from which it began. The calculation leaves out thermal and zero-point expansion."]}, "run_times": {"this_property": ["r²SCAN single point, 2 runs (66 atoms): 19 s (18 k-points) and 30 s (60 k-points) on 16 vCPUs (Intel Xeon).", "r²SCAN single point with band energies, 2 runs (66 atoms, 18 k-points): 48 s (bands at 67 k-points) and 54 s (bands at 38 k-points) on 16 vCPUs (Intel Xeon).", "r²SCAN+SOC single point with band energies (66 atoms, 18 k-points, with a search for the band edges over many further k-points): 3.0 min on 16 vCPUs (Intel Xeon).", "Together these used 89 vCPU-minutes."]}}